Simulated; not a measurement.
{"formula": "Mn3Pt12Sb", "space_group": "P4/mmm", "property": "electric field gradients and quadrupole couplings", "method": {"name": "r²SCAN", "program": "dft", "known_error": "These runs use the DFT code's usual PAW data, as the ground state did."}, "notes": ["The gradients are for atoms at rest. Vzz is the tensor's principal value of largest size. A coupling is the size of eQVzz/h, for the isotope's tabulated quadrupole moment Q (Stone, IAEA, INDC(NDS)-0833, 2021). A site's number counts its element's sites in the structure's order.", "Spin–orbit coupling is left out, which can move the gradients at and beside Pt and Sb. In our tests it moved some heavy elements' by next to nothing, and Bi's in Bi₂Se₃ by over half.", "The gradients are those of the magnetic state, whose order, uneven filling of the orbitals or slight distortion can give a site a gradient or an asymmetry that the structure's symmetry forbids. Where it makes a site's atoms differ, the largest is given. An NQR line leaves out the hyperfine field of that order, which would split it.", "The remaining notes are on the crystal's structure and ground state.", "r²SCAN can give a metal moments that are too large, or that the real one lacks, and can choose the wrong order."], "caution": "Some of these results are doubtful; see the notes after them.", "structure": {"cell": {"a": 3.94, "c": 15.841}, "sites": [["Mn", "1a", 0, 0, 0], ["Mn", "2g", 0, 0, 0.2432], ["Pt", "1c", 0.5, 0.5, 0], ["Pt", "1d", 0.5, 0.5, 0.5], ["Pt", "2h", 0.5, 0.5, 0.2452], ["Pt", "4i", 0, 0.5, 0.1221], ["Pt", "4i", 0, 0.5, 0.3672], ["Sb", "1b", 0, 0, 0.5]], "relaxed_in": "r²SCAN", "starting_structure": "a calculated one from the Alexandria database"}, "values": {"sites": {"Mn1": {"Vzz_1e21_V_per_m2": -0.17, "asymmetry": 0.0, "isotope": "55Mn", "quadrupole_coupling_size_MHz": 1.4, "highest_NQR_line_MHz": 0.419}, "Mn2": {"Vzz_1e21_V_per_m2": -0.06, "asymmetry": 0.0, "isotope": "55Mn", "quadrupole_coupling_size_MHz": 0.466, "highest_NQR_line_MHz": 0.14}, "Pt1": {"Vzz_1e21_V_per_m2": -2.67, "asymmetry": 0.0, "Vzz_axis": "along c"}, "Pt2": {"Vzz_1e21_V_per_m2": -20.1, "asymmetry": 0.0, "Vzz_axis": "along c"}, "Pt3": {"Vzz_1e21_V_per_m2": -3.11, "asymmetry": 0.0, "Vzz_axis": "along c"}, "Pt4": {"Vzz_1e21_V_per_m2": -3.41, "asymmetry": 0.08, "Vzz_axis": "at right angles to c"}, "Pt5": {"Vzz_1e21_V_per_m2": -11.6, "asymmetry": 0.12, "Vzz_axis": "at right angles to c"}, "Sb": {"Vzz_1e21_V_per_m2": 4.93, "asymmetry": 0.0, "isotope": "121Sb", "quadrupole_coupling_size_MHz": 64.7, "highest_NQR_line_MHz": 19.4}}}, "ground_state": {"method": "r²SCAN", "program": "dft", "energy_above_hull_meV_per_atom": 24, "magnetic_order": "antiferromagnetic", "kind_of_order_is_decided_in_this_method": false}, "notes_on_the_results": {"notes": ["At Pt3, a coarser mesh of k-points changes the gradient by 7%.", "At Pt4, a coarser mesh of k-points changes the gradient by 5%.", "By Löwdin's projections in the DFT code, Pt2's d orbitals hold 9.10 electrons, and dxy + dx²−y² − (dxz + dyz)/2 − dz² is −0.03, with z along the axis of Vzz; Pt4's d orbitals hold 9.01 electrons, and dxy + dx²−y² − (dxz + dyz)/2 − dz² is +0.09, with z along the axis of Vzz; Pt5's d orbitals hold 9.05 electrons, and dxy + dx²−y² − (dxz + dyz)/2 − dz² is +0.05, with z along the axis of Vzz. These counts move charge from anions to cations, so they compare only between sites with like neighbours, and to about 0.03 electron. A positive imbalance makes Vzz more positive, but uneven p orbitals, which aren't counted, often outweigh it.", "The gradient at Pt1, Pt2, Pt3, Pt4 and Pt5 is what is left of large parts that cancel.", "At Mn1, Mn2 and Sb, a coarser mesh of k-points may change the gradient by up to a quarter, or by 0.04 × 10²¹ V/m² where it is small.", "We haven't compared a gradient at Pt1, Pt2, Pt3, Pt4 and Pt5 with measurement, so the known error doesn't cover it.", "The remaining notes are on the crystal's structure and ground state.", "The magnetic order is undecided, since the lowest states are too close to rank with confidence."]}, "run_times": {"this_property": ["r²SCAN single point with electric field gradients (32 atoms, 196 k-points, spin-polarised): 11 min on 16 vCPUs (Intel Xeon).", "r²SCAN single point with electric field gradients on a coarser k-mesh as a check (32 atoms, 128 k-points, spin-polarised): 3.2 min on 16 vCPUs (Intel Xeon).", "r²SCAN single point (32 atoms, 576 k-points, spin-polarised): 5.0 min on 16 vCPUs (AMD EPYC).", "Together these used 5.1 vCPU-hours."]}}